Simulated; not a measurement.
{"formula": "Ce2(CN2)N2", "space_group": "P-3m1", "property": "refractive index and optical absorption", "method": {"name": "r²SCAN by independent particles, moved to HSE06's gap, without excitons, local fields, phonons or spin–orbit coupling", "program": "dft", "known_error": "In our tests on 54 crystals with direct gaps over 1.2 eV, it missed the refractive index measured below the gap by 3% on average, while Abbe numbers were about a quarter too high, and absorption near the edge was often only half the measured."}, "notes": ["Local fields, which are strong in a molecule or a molecular ion, would lower the index most along its bonds, and can halve the birefringence. r²SCAN misplaces the f levels of Ce, so the transitions from or to them are unreliable.", "The onsets share the error of HSE06's gap. In our three tests on gaps that end in an empty f level, HSE06 without spin–orbit coupling lay 0 to 1.1 eV above the measured optical gap.", "The remaining notes are on the crystal's structure and ground state.", "The gap in r²SCAN is typically 20 to 30% too narrow, by our tests."], "caution": "Some of these results are doubtful; see the notes after them.", "values": {"refractive_index_at_long_wavelengths": 2.72, "electronic_permittivity": 7.39, "refractive_index_at_589_nm": 3.27, "refractive_index_at_589_nm_by_polarisation": {"across c": 3.18, "along c": 3.46}, "birefringence_at_long_wavelengths": 0.256, "birefringence_at_589_nm": 0.283, "abbe_number": null, "onset_of_direct_absorption_at_1_per_μm_eV": 2.28, "onset_above_band_gap_eV": 0.09, "onset_of_direct_absorption_at_10_per_μm_eV": 2.33, "direct_absorption_at_589_nm_per_μm": 0, "efficiency_of_an_ideal_solar_cell_0.5_μm_thick_by_direct_absorption_percent": 16.3}, "structure": {"cell": {"a": 3.84, "c": 8.283}, "sites": [["Ce", "2d", "1/3", "2/3", 0.3258], ["C", "1a", 0, 0, 0], ["N", "2c", 0, 0, 0.1482], ["N", "2d", "1/3", "2/3", 0.6024]], "relaxed_in": "r²SCAN", "starting_structure": "a calculated one, made by putting other elements into a structure from the Materials Project or the Crystallography Open Database and relaxing it with the learned potential PET-OMat"}, "ground_state": {"method": "r²SCAN", "program": "dft", "energy_above_hull_meV_per_atom": 0, "magnetic_order": "none"}, "notes_on_the_results": {"notes": ["Every transition is moved up by 0.97 eV, which makes the least direct gap 2.24 eV, as in HSE06. The band gap in HSE06 is 2.20 eV, and without phonons nothing is absorbed between the two.", "The transition across r²SCAN's least direct gap, at K, is forbidden or nearly so: its Kane energy 2|p|²/m is under 0.01 eV. No transition at that point up to 3.0 eV higher has a mean Kane energy of 1 eV. But absorption is strong just above that gap, so the transition across the least direct gap doesn't describe the edge.", "The polarisations' onsets lie close together: their spread, from where one reaches 1 per μm to where all do, is 0.01 eV.", "Up to 9 eV, the mean ε₂, smoothed by 0.1 eV, has peaks of 10 at 2.9 eV and 8.1 at 7.9 eV.", "The mean index rises by 0.4059 from 656 to 486 nm, for an Abbe number of 5.6, which doesn't count, since the crystal absorbs at or near those wavelengths.", "Sunlight (AM1.5G) offers 10.7 mA/cm² above the band gap of 2.20 eV, of which a film 500 nm thick on a mirror, with no reflection at its front, absorbs 9.3. With only the radiative loss of a perfect absorber with that gap, a film's efficiency would be 16.3%.", "Spin–orbit coupling, which is left out, narrows the band gap by 0.07 eV, and may move the onsets by as much."]}, "run_times": {"this_property": ["HSE06 single point with band energies (7 atoms, 196 k-points, bands at 5 k-points): 87 s on 16 vCPUs (AMD EPYC).", "r²SCAN single point with independent-particle optics (7 atoms, 243 k-points, 71 bands, k·p interpolation between the k-points): 19 s on 4 vCPUs (AMD EPYC).", "r²SCAN single point with independent-particle optics (7 atoms, 243 k-points, 1 k-point for the optics, 34 empty bands): 7 s on 4 vCPUs (AMD EPYC).", "Together these used 25 vCPU-minutes."]}}